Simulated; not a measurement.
{"formula": "ScMn5Al7", "space_group": "Imm2", "property": "magnetic ground state among collinear orders", "method": {"name": "r²SCAN", "program": "dft", "known_error": "On metals of V to Ni other than oxides and halides in our tests, it told rightly whether a magnet has a net moment or is an antiferromagnet in 82 of 96, made strong magnets' net moments 14% too large on average, and gave moments to 13 of 22 that have no magnetic order. Its competing phases and elements may have used any of our builds. Put on one zero, their energies agreed within 0.13 meV per atom in nine of ten, but about one magnetic run in fifty ended in another state."}, "notes": ["The moments are spins alone, and a site's is that within a sphere whose radius is about 0.4 of its atom's shortest bond.", "A label such as Mn1 counts that element's sites, in the structure's order.", "Plain r²SCAN's moments in the antiferromagnetic metals that we tested were about right where the measured ones are large, but 1 to 2 μB too high where those are about 2 μB or less. Plain r²SCAN also gives moments, small or large, to many metals that have no magnetic order.", "r²SCAN's large moments on Mn made several metals' volumes over 5% too large in our tests."], "caution": "Some of these results are doubtful; see the notes after them.", "values": {"magnetic_order": "antiferromagnetic", "kind_of_order_is_decided_in_this_method": true, "net_moment_μB_per_formula_unit": 0.0, "site_moments_μB": {"Mn1": [3.35, -3.35], "Mn2": [2.9, -2.9, 2.72, -2.72]}, "list_of_orders": [{"order": "the ground state's order (spins opposed in all of the Mn2–Mn2 pairs at 2.51 Å, all of the Mn1–Mn2 pairs at 2.54 Å, none of the Mn2–Mn2 pairs at 4.35 Å, half at 4.38 Å and all at 4.40 Å)", "energy_meV_per_magnetic_atom": -96}, {"order": "spins opposed in none of the Mn2–Mn2 pairs at 2.51 Å, all of the Mn1–Mn2 pairs at 2.54 Å, none of the Mn2–Mn2 pairs at 4.35 Å, none at 4.38 Å and none at 4.40 Å", "energy_meV_per_magnetic_atom": -77}, {"order": "spins opposed in all of the Mn2–Mn2 pairs at 2.51 Å, all of the Mn1–Mn2 pairs at 2.54 Å, none of the Mn2–Mn2 pairs at 4.35 Å, half at 4.38 Å and none at 4.40 Å", "energy_meV_per_magnetic_atom": -73}, {"order": "parallel spins", "energy_meV_per_magnetic_atom": 0}]}, "structure": {"cell": {"a": 5.121, "b": 8.752, "c": 8.766}, "sites": [["Sc", "2a", 0, 0, 0], ["Mn", "2b", 0, 0.5, 0.2622], ["Mn", "8e", 0.2448, 0.2487, 0.7462], ["Al", "2a", 0, 0, 0.333], ["Al", "2a", 0, 0, 0.6502], ["Al", "2b", 0, 0.5, 0.7201], ["Al", "4d", 0, 0.2893, 0.4907], ["Al", "4d", 0, 0.3404, 0.0004]], "relaxed_in": "r²SCAN", "starting_structure": "a calculated one from the Alexandria database"}, "ground_state": {"method": "r²SCAN", "program": "dft", "energy_above_hull_meV_per_atom": 74}, "notes_on_the_results": {"notes": ["By their coarse meshes of k-points, the list's energies can be several meV off.", "Spins are opposed in all of the Mn2–Mn2 pairs at 2.51 Å and in all of the Mn1–Mn2 pairs at 2.54 Å.", "This is the lowest state found from 28 collinear starts. The list's distances and energies, per Mn, are from rougher runs with fewer k-points, on one structure close to the final one. With the two compared states relaxed and with the full k-points, this state lies 72 meV per Mn below parallel spins. The list leaves out further states, from −28 up.", "In its magnetic order, a distortion strains the crystal by up to 0.5% and shifts atoms by up to 0.06 Å, which is averaged out in the structure that is given."]}}